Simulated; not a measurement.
{"series": "On bare hexagonal La₂O₃(0001), one La atom takes one CH₃COO after another", "what_changes": "their number", "about": "These values are gathered from the members' own records, and the series may have further members that aren't given here. A pair of members is compared in the methods that have both. The methods disagree on it if two put it in opposite orders, each by more than any stated margin, and it's otherwise too close to tell if one is within that margin. Signs are counted likewise. A percentage is null where the mean size is within the margin. Agreement between methods doesn't show that they're right.", "quantities": [{"quantity": "the energy to take up the last ligand from its acid, in eV", "methods_and_checks": ["A model of a step in thermal atomic layer etching. Materials and reagents are varied systematically, so this pair needn't be a known or workable etch. Each value is the energy of its equation's right side less the left, so a large positive one is a very unfavourable step. What isn't in square brackets is a gas. Each gas is the one written molecule, though some would condense or form dimers, as those of Al and Ga do strongly. Plane-wave PAW DFT, with no zero-point terms. Learned potentials proposed the structures, r²SCAN+rVV10 converged them, and any other method is a single point on those. RPBE has no dispersion term, so can put a state that dispersion binds, as it does a large adsorbed molecule, far too high. This sort missed our check against whether acetylacetone etches oxide powders continuously, a little or not at all, which tests only an order. Over 9 cases, the energy of an atom's whole removal from one flat face in r²SCAN+rVV10 put 7 of 20 like pairs (35%) in the measured order, where the mark was 75% and chance gives 50%. So these energies alone don't tell which oxides an acid etches. No other acid was tested. Split afterwards, 4 of 6 pairs of one valence were right, but only 3 of the other 14. The likely reason is that these energies lack the entropy of the gas that is used up, and so favour a metal that takes more ligands. With two or more ligands on the atom, one search alone can miss a far lower form. "], "members": [{"member": "1", "note": "[surface] + CH₃COOH → [La with 1 CH₃COO, 1 H].", "r²SCAN+rVV10": -1.93, "HSE06-D3(BJ)": -1.99, "rev-vdW-DF2": -1.67, "RPBE": -0.89, "ωB97M-V": -1.97}, {"member": "2", "note": "[La with 1 CH₃COO, 1 H] + CH₃COOH → [La with 2 CH₃COO, 2 H].", "r²SCAN+rVV10": -2.2, "HSE06-D3(BJ)": -2.16, "rev-vdW-DF2": -1.86, "RPBE": -0.83, "ωB97M-V": -2.3}, {"member": "3", "note": "[La with 2 CH₃COO, 2 H] + CH₃COOH → [La with 3 CH₃COO, 3 H].", "r²SCAN+rVV10": -2.27, "HSE06-D3(BJ)": -2.31, "rev-vdW-DF2": -2.01, "RPBE": -1.2, "ωB97M-V": -2.37}], "agreement": {"margin": 0.03, "all methods but RPBE": {"on_each_member's_sign": {"agree": 3, "disagree": 0}, "on_each_pair's_order": {"agree": 3, "disagree": 0}}, "all methods": {"on_each_member's_sign": {"agree": 3, "disagree": 0}, "on_each_pair's_order": {"agree": 2, "disagree": 1}}, "HSE06-D3(BJ) against r²SCAN+rVV10": {"on_each_member's_sign": {"agree": 3, "disagree": 0}, "on_each_pair's_order": {"agree": 3, "disagree": 0}, "mean_difference": -0.02, "mean_absolute_difference_as_percent_of_the_mean_size": 2.2, "mean_absolute_difference_in_changes_between_members_as_percent_of_their_mean_size": 29.4}, "rev-vdW-DF2 against r²SCAN+rVV10": {"on_each_member's_sign": {"agree": 3, "disagree": 0}, "on_each_pair's_order": {"agree": 3, "disagree": 0}, "mean_difference": 0.287, "mean_absolute_difference_as_percent_of_the_mean_size": 13.4, "mean_absolute_difference_in_changes_between_members_as_percent_of_their_mean_size": 23.5}, "ωB97M-V against r²SCAN+rVV10": {"on_each_member's_sign": {"agree": 3, "disagree": 0}, "on_each_pair's_order": {"agree": 3, "disagree": 0}, "mean_difference": -0.08, "mean_absolute_difference_as_percent_of_the_mean_size": 3.7, "mean_absolute_difference_in_changes_between_members_as_percent_of_their_mean_size": 17.6}, "RPBE against r²SCAN+rVV10": {"on_each_member's_sign": {"agree": 3, "disagree": 0}, "on_each_pair's_order": {"agree": 2, "disagree": 1}, "mean_difference": 1.16, "mean_absolute_difference_as_percent_of_the_mean_size": 54.4, "mean_absolute_difference_in_changes_between_members_as_percent_of_their_mean_size": 97.1}}}]}